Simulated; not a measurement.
{"formula": "MgTe", "space_group": "F-43m", "property": "phonon-limited carrier mobility", "of": {"carriers": "electrons"}, "method": {"name": "Iterated Boltzmann equation with all phonons and electron–phonon matrix elements in PBEsol at the structure given, dipoles and quadrupoles included, on bands that our own script fitted to HSE06's, with spin–orbit coupling in the bands but not in the permittivities", "program": "ABINIT 10.8.3, and our DFT code for HSE06's bands", "known_error": "It leaves out defects, dopants and two-phonon scattering, and in our tests on ten mobilities it gave 0.7 to 3.2 times the measured value, and typically 1.7 times."}, "notes": ["The remaining notes are on the crystal's structure and ground state.", "The gap in r²SCAN+rVV10 is typically 20 to 30% too narrow, by our tests.", "With spin–orbit coupling a gap in r²SCAN+rVV10 is usually too narrow, so it needn't be nearer the real one than the gap without."], "structure": {"cell": {"a": 6.441}, "sites": [["Mg", "4a", 0, 0, 0], ["Te", "4c", 0.25, 0.25, 0.25]], "relaxed_in": "r²SCAN+rVV10", "starting_structure": "a calculated one from the Open Quantum Materials Database"}, "values": {"drift_mobility_300K_cm2_per_V_s": 460, "weighted_mobility_300K_cm2_per_V_s": 36, "diffusion_coefficient_300K_cm2_per_s": 12, "momentum_relaxation_time_300K_fs": 50, "acoustic_branches_share_of_resistance_to_nearest_5_percent": 5, "conductivity_mass_300K_in_electron_masses": 0.19, "density_of_states_mass_of_all_valleys_300K_in_electron_masses": 0.18, "effective_density_of_states_300K_1e19_per_cm3": 0.2, "modelled_seebeck_coefficient_at_1e18_per_cm3_300K_microvolt_per_K": -240, "modelled_highest_power_factor_300K_microwatt_per_cm_K2": 4.4, "electronic_permittivity": 4.9, "static_permittivity": 7.3, "highest_phonon_energy_meV": 36}, "ground_state": {"method": "r²SCAN+rVV10", "program": "our DFT code", "energy_above_hull_meV_per_atom": 0, "magnetic_order": "none"}, "notes_on_the_results": {"notes": ["The electrons lie in one valley at Γ. The band's next minimum is 0.22 eV further from the gap, in three valleys at X.", "The permittivities are PBEsol's, with its gap widened by 0.97 eV, as much as HSE06 widens it between PBEsol's edges. 1/ε∞ − 1/ε₀, together with the polar phonons' energy, sets how strongly those of long wavelength scatter. At shorter wavelengths the scattering keeps more of PBEsol's own screening.", "The Seebeck coefficient and the power factor are from a model with these carriers alone, in which the conductivity is a power of the energy, fitted to the Boltzmann equation's solution. The power factor is the highest within the doping that the model covers, at about 2 × 10¹⁸ per cm³. The model leaves out scattering by dopants, screening by their carriers, and phonon drag. In our tests on 19 samples of seven crystals, within the doping that it covers, it gave 0.3 to 1.4 times the measured Seebeck coefficients, and typically 0.8 times. It gave 1.2 to 6 times four measured power factors. Whether a crystal with so wide a gap can be doped that far isn't calculated.", "With PBEsol's own bands (conductivity mass 0.17 mₑ) and electronic permittivity (5.7), the mobility would be about 1.5 times as high. With a third as many wavevectors for the carriers, the mobility is 4% higher."]}, "run_times": {"this_property": ["ABINIT, PBEsol search for band valleys with its ground state (2 atoms, bands with spin–orbit coupling): 2.3 min on 32 vCPUs (Intel Xeon).", "ABINIT, PBEsol DFPT electron–phonon coupling with its ground state and iterative Boltzmann mobilities (2 atoms, 4×4×4 q-mesh, k-meshes up to 104×104×104 near the band edge, bands with spin–orbit coupling): 12 min on 32 vCPUs (Intel Xeon)."]}}